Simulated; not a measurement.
{"formula": "BaPt2ZnSn", "space_group": "I-4m2", "property": "electric field gradients and quadrupole couplings", "method": {"name": "r²SCAN", "program": "dft", "known_error": "These runs use's own PAW data, which differ from the ground state's."}, "notes": ["The gradients are for atoms at rest. Vzz is the tensor's principal value of largest size. A coupling is the size of eQVzz/h, for the isotope's tabulated quadrupole moment Q (Stone, IAEA, INDC(NDS)-0833, 2021).", "Spin–orbit coupling is left out, which can move the gradients at and beside Pt and Sn. In our tests it moved some heavy elements' by next to nothing, and Bi's in Bi₂Se₃ by over half.", "We haven't compared a gradient at Pt with measurement, so the known error doesn't cover it."], "caution": "Some of these results are doubtful; see the notes after them.", "values": {"sites": {"Ba": {"Vzz_1e21_V_per_m2": 7.63, "asymmetry": 0.0, "isotope": "137Ba", "quadrupole_coupling_size_MHz": 43.5, "highest_NQR_line_MHz": 21.8}, "Pt": {"Vzz_1e21_V_per_m2": 15.7, "asymmetry": 0.95, "Vzz_axis": "at right angles to c"}, "Zn": {"Vzz_1e21_V_per_m2": 2.1, "asymmetry": 0.0, "isotope": "67Zn", "quadrupole_coupling_size_MHz": 6.18, "highest_NQR_line_MHz": 1.85}, "Sn": {"Vzz_1e21_V_per_m2": -7.88, "asymmetry": 0.0}}}, "structure": {"cell": {"a": 4.484, "c": 11.306}, "sites": [["Ba", "2a", 0, 0, 0], ["Pt", "4e", 0, 0, 0.3777], ["Zn", "2c", 0, 0.5, 0.25], ["Sn", "2d", 0, 0.5, 0.75]], "relaxed_in": "r²SCAN", "starting_structure": "a calculated one from the Alexandria database"}, "ground_state": {"method": "r²SCAN", "program": "dft", "energy_above_hull_meV_per_atom": 89, "magnetic_order": "none"}, "notes_on_the_results": {"notes": ["By Löwdin's projections in the DFT code, Pt's d orbitals hold 9.17 electrons, and dxy + dx²−y² − (dxz + dyz)/2 − dz² is −0.08, with z along the axis of Vzz. These counts move charge from anions to cations, so they compare only between sites with like neighbours, and to about 0.03 electron. A positive imbalance makes Vzz more positive, but uneven p orbitals, which aren't counted, often outweigh it.", "The gradient at Pt is what is left of large parts that cancel.", "At Ba, Zn and Sn, a coarser mesh of k-points may change the gradient by up to a quarter, or by 0.04 × 10²¹ V/m² where it is small.", "Where the asymmetry is near 1, Vzz's sign and axis say little."]}, "run_times": {"this_property": ["r²SCAN single point with electric field gradients (5 atoms, 3,888 k-points): 50 s on 4 vCPUs (Intel Xeon).", "r²SCAN single point with electric field gradients on a coarser k-mesh as a check (5 atoms, 1,600 k-points): 25 s on 4 vCPUs (Intel Xeon).", "r²SCAN single point (5 atoms, 864 k-points): 21 s on 4 vCPUs (AMD EPYC).", "Together these used 6.4 vCPU-minutes."]}}